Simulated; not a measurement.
{"formula": "GaVMoO6", "space_group": "P4_2nm", "property": "a calculation that gave no result", "of": {"calculation": "magnetocrystalline anisotropy", "settings": {"functional": "r2SCAN", "self-consistent": false}}, "method": {"name": "magnetocrystalline anisotropy, for the crystal as relaxed in r²SCAN+U (U = 1 eV on V and 2.7 eV on Mo)", "program": "dft"}, "notes": ["The remaining notes are on the crystal's structure and ground state.", "The gap in r²SCAN+U may be too narrow, but a U on Mo or W can also open a gap in a crystal that is really a metal.", "r²SCAN+U can choose the wrong magnetic order, or give one to a crystal that really has none.", "A U can give moments to a compound with one d electron that really has none, as it does the metal SrVO₃, and VO₂, whose ions really pair."], "structure": {"cell": {"a": 4.502, "c": 9.159}, "sites": [["Ga", "2a", 0, 0, 0], ["V", "2a", 0, 0, 0.3369], ["Mo", "2a", 0, 0, 0.665], ["O", "4c", 0.1957, 0.1957, 0.4982], ["O", "4c", 0.201, 0.201, 0.1691], ["O", "4c", 0.2054, 0.2054, 0.8336]], "relaxed_in": "r²SCAN+U (U = 1 eV on V and 2.7 eV on Mo)", "starting_structure": "a calculated one from the Alexandria database"}, "ground_state": {"method": "r²SCAN+U", "program": "dft", "energy_above_hull_meV_per_atom": 11, "magnetic_order": "antiferromagnetic"}, "notes_on_the_results": {"notes": ["The anisotropy is not settled, since the spins' response to spin–orbit coupling could not be solved in second variation. Self-consistent runs, which don't need that response, weren't made."]}, "run_times": {"this_calculation": ["r²SCAN single point with force-theorem magnetic anisotropy, stopped by an error (36 atoms, 32 k-points, spin-polarised): 75 s on 16 vCPUs (AMD EPYC).", "r²SCAN single point (36 atoms, 32 k-points, spin-polarised): 73 s on 4 vCPUs (AMD EPYC).", "r²SCAN single point (36 atoms, 75 k-points, spin-polarised): 35 s on 16 vCPUs (AMD EPYC).", "pymatgen, Ewald sums of magnetic dipoles: 2 s on 4 vCPUs (AMD EPYC).", "Together these used 34 vCPU-minutes."]}}